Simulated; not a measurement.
{"formula": "Rb4Ga2S5", "space_group": "P-1", "property": "electric field gradients and quadrupole couplings", "method": {"name": "r²SCAN+rVV10", "program": "dft", "known_error": "In our tests on 74 crystals, 83 quadrupole couplings of various elements lay typically 10% from the measured ones, and within 25% four times in five, though small ones can be far off."}, "notes": ["The gradients are for atoms at rest. Vzz is the tensor's principal value of largest size. A coupling is the size of eQVzz/h, for the isotope's tabulated quadrupole moment Q (Stone, IAEA, INDC(NDS)-0833, 2021). A site's number counts its element's sites in the structure's order.", "The remaining notes are on the crystal's structure and ground state.", "The gap in r²SCAN+rVV10 is typically 20 to 30% too narrow, by our tests."], "caution": "Some of these results are doubtful; see the notes after them.", "values": {"sites": {"Rb1": {"Vzz_1e21_V_per_m2": 3.96, "asymmetry": 0.28, "isotope": "87Rb", "quadrupole_coupling_size_MHz": 12.8, "highest_NQR_line_MHz": 6.47}, "Rb2": {"Vzz_1e21_V_per_m2": -2.03, "asymmetry": 0.9, "isotope": "87Rb", "quadrupole_coupling_size_MHz": 6.56, "highest_NQR_line_MHz": 3.69}, "Rb3": {"Vzz_1e21_V_per_m2": 5.19, "asymmetry": 0.37, "isotope": "87Rb", "quadrupole_coupling_size_MHz": 16.8, "highest_NQR_line_MHz": 8.57}, "Rb4": {"Vzz_1e21_V_per_m2": -4.1, "asymmetry": 0.41, "isotope": "87Rb", "quadrupole_coupling_size_MHz": 13.2, "highest_NQR_line_MHz": 6.8}, "Ga1": {"Vzz_1e21_V_per_m2": -6.95, "asymmetry": 0.48, "Vzz_axis": "towards a neighbouring S", "isotope": "69Ga", "quadrupole_coupling_size_MHz": 28.7, "highest_NQR_line_MHz": 14.9}, "Ga2": {"Vzz_1e21_V_per_m2": -5.19, "asymmetry": 0.46, "Vzz_axis": "towards a neighbouring S", "isotope": "69Ga", "quadrupole_coupling_size_MHz": 21.4, "highest_NQR_line_MHz": 11.1}, "S1": {"Vzz_1e21_V_per_m2": 11.3, "asymmetry": 0.3, "isotope": "33S", "quadrupole_coupling_size_MHz": 19.0, "highest_NQR_line_MHz": 9.66}, "S2": {"Vzz_1e21_V_per_m2": 11.0, "asymmetry": 0.11, "isotope": "33S", "quadrupole_coupling_size_MHz": 18.4, "highest_NQR_line_MHz": 9.21}, "S3": {"Vzz_1e21_V_per_m2": -8.76, "asymmetry": 0.9, "isotope": "33S", "quadrupole_coupling_size_MHz": 14.7, "highest_NQR_line_MHz": 8.29}, "S4": {"Vzz_1e21_V_per_m2": -10.5, "asymmetry": 0.79, "isotope": "33S", "quadrupole_coupling_size_MHz": 17.6, "highest_NQR_line_MHz": 9.69}, "S5": {"Vzz_1e21_V_per_m2": -9.59, "asymmetry": 0.54, "isotope": "33S", "quadrupole_coupling_size_MHz": 16.1, "highest_NQR_line_MHz": 8.42}}}, "structure": {"cell": {"a": 7.343, "b": 9.133, "c": 10.433, "alpha": 73.46, "beta": 70, "gamma": 84.22}, "sites": [["Rb", "2i", 0.0025, 0.2864, 0.4099], ["Rb", "2i", 0.046, 0.6848, 0.0455], ["Rb", "2i", 0.2762, 0.9688, 0.1571], ["Rb", "2i", 0.3718, 0.3257, 0.5941], ["Ga", "2i", 0.382, 0.9148, 0.6632], ["Ga", "2i", 0.4653, 0.4898, 0.1582], ["S", "2i", 0.2249, 0.017, 0.8385], ["S", "2i", 0.2467, 0.5999, 0.3104], ["S", "2i", 0.2974, 0.0123, 0.4578], ["S", "2i", 0.3279, 0.6513, 0.7289], ["S", "2i", 0.3433, 0.3497, 0.0529]], "relaxed_in": "r²SCAN+rVV10", "starting_structure": "a guess, made by putting other elements into another crystal's structure, and relaxing or resizing it with learned potentials"}, "ground_state": {"method": "r²SCAN+rVV10", "program": "dft", "energy_above_hull_meV_per_atom": 4, "magnetic_order": "none"}, "notes_on_the_results": {"notes": ["By Löwdin's projections, Ga1's p orbital along the axis of Vzz holds 0.61 electrons, and the two across it 0.57 each on average; Ga2's p orbital along the axis of Vzz holds 0.60 electrons, and the two across it 0.58 each on average. These counts move charge from anions to cations, so they compare only between sites with like neighbours, and to about 0.03 electron. In our tests an imbalance of under 0.2 electron followed the gradient poorly.", "Where the asymmetry is near 1, Vzz's sign and axis say little."]}, "run_times": {"this_property": ["r²SCAN+rVV10 single point with electric field gradients (22 atoms, 72 k-points): 23 s on 16 vCPUs (Intel Xeon).", "r²SCAN+rVV10 single point (22 atoms, 72 k-points): 42 s on 16 vCPUs (Intel Xeon).", "Together these used 17 vCPU-minutes."]}}